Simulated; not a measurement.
{"formula": "Cs2HgPu3O12", "space_group": "P-1", "property": "orbital make-up of the electronic states", "method": {"name": "r²SCAN+U (U = 1 eV on Pu), with Löwdin's projections of the states", "program": "dft", "known_error": "We haven't tested it with a U on an f shell, and without a U another choice of orbitals often changes a share by 10 to 60% of itself, and typically moves a centre by 0.1 eV, or by 0.3 for an early metal's d and 0.7 for a metal's p."}, "notes": ["The DFT code projects the states on free atoms' orbitals, made orthogonal by Löwdin's method, and our own script averages over energy, so counts and shares are approximate.", "A shell's centre is the mean energy of the middle 80% of its filled states, over all its element's atoms, and its marks are the means around their 10% and 90% points. Its count includes its share of the bonds, so a formally empty shell has one too.", "What a shell has below the lowest energy that is counted, as in the 2s bands of N, O and F, is left out, so its count can be short.", "Energies are from the valence-band top, and states are counted down to −12 eV, or −17 for Cs 5p and Hg 5d. A shell may have gaps between its marks, so its centre is a mean and needn't be a level. Weight in a distant band can pull a mark far out, and the centre too.", "The U lowers the filled states of the shell that it acts on and raises the empty ones, so these figures depend on its size.", "In reality the 5f states of Pu are much changed by spin–orbit coupling and by correlation, which are left out, so their figures are only a rough guide.", "The shares of the highest filled and the lowest empty state are means over any states that are degenerate with them. Those within 0.3 eV can differ, since a flatter band nearby can outweigh that state.", "The rest of the states lies in shells that aren't named, such as most elements' outer s, or in no orbital, as between the atoms. Most metals' empty p shells aren't projected on, so their neighbours' counts and shares take in part of that weight.", "The empty d shell of Cs isn't projected on, so the other atoms' shares take in part of that weight.", "The d shell of Pu is wide enough to take in part of the neighbours' states, so its weight in the filled states can be too high.", "These states are calculated without spin–orbit coupling, which would split Cs 5p and Hg 5d.", "The remaining notes are on the crystal's structure and ground state.", "With spin–orbit coupling a gap in r²SCAN+U is usually too narrow, so it needn't be nearer the real one than the gap without.", "r²SCAN+U can choose the wrong magnetic order, or give one to a crystal that really has none.", "With a U, an order of the f orbitals can distort a crystal far more than it really does."], "caution": "The crystal's structure or ground state is in some doubt; see the notes after the results.", "structure": {"cell": {"a": 7.518, "b": 7.589, "c": 7.616, "alpha": 62.67, "beta": 62.89, "gamma": 63.41}, "sites": [["Cs", "2i", 0.3705, 0.392, 0.3673], ["Hg", "1a", 0, 0, 0], ["Pu", "1b", 0, 0, 0.5], ["Pu", "1c", 0, 0.5, 0], ["Pu", "1d", 0.5, 0, 0], ["O", "2i", 0.0433, 0.6701, 0.6977], ["O", "2i", 0.0811, 0.6935, 0.0518], ["O", "2i", 0.187, 0.0117, 0.5721], ["O", "2i", 0.2646, 0.8974, 0.229], ["O", "2i", 0.2938, 0.3388, 0.9301], ["O", "2i", 0.4362, 0.9708, 0.8172]], "relaxed_in": "r²SCAN+U (U = 1 eV on Pu)", "starting_structure": "a calculated one from the Alexandria database"}, "values": {"filled_shells": {"Cs 5p": {"electrons_per_atom": 5.9, "centre_eV": -6.58, "lower_mark_eV": -6.7, "upper_mark_eV": -6.0}, "Hg 5d": {"electrons_per_atom": 9.7, "centre_eV": -5.16, "lower_mark_eV": -6.0, "upper_mark_eV": -2.7}, "Pu 6d": {"electrons_per_atom": 1.6, "centre_eV": -3.53, "lower_mark_eV": -5.2, "upper_mark_eV": -2.1}, "Pu 5f": {"electrons_per_atom": 4.8, "centre_eV": -1.99, "lower_mark_eV": -3.4, "upper_mark_eV": -0.7}, "O 2p": {"electrons_per_atom": 4.5, "centre_eV": -2.4, "lower_mark_eV": -4.2, "upper_mark_eV": -0.6}}, "shares_within_0.3_eV_of_the_valence_band_top_percent": {"O 2p": 70, "Pu 5f": 22, "Hg 5d": 3, "the rest": 5}, "shares_within_0.3_eV_of_the_conduction_band_bottom_percent": {"Pu 5f": 86, "O 2p": 10, "Pu 6d": 1, "the rest": 4}, "shares_of_the_highest_filled_state_percent": {"O 2p": 56, "Pu 5f": 36, "Hg 5d": 2, "the rest": 6}, "shares_of_the_lowest_empty_state_percent": {"Pu 5f": 96, "O 2p": 2, "the rest": 2}, "other_spins_edge_below_the_valence_band_top_eV": 0.13, "other_spins_edge_above_the_conduction_band_bottom_eV": 0.27, "top_and_bottom_have_opposite_spins": false}, "ground_state": {"method": "r²SCAN+U", "program": "dft", "energy_above_hull_meV_per_atom": 40, "magnetic_order": "ferromagnetic", "kind_of_order_is_decided_in_this_method": false}, "notes_on_the_results": {"notes": ["The highest energy at which Cs 5p holds most of the states is −6.42 eV, with no empty range between that and the next filled states.", "The remaining notes are on the crystal's structure and ground state.", "The crystal's relaxation moved far from the starting structure.", "The crystal's relaxation began in space group R-3m with 18 atoms in the primitive cell, and didn't keep that symmetry.", "The ground state's moments on plutonium are the spins alone, without the orbital moments that spin–orbit coupling brings. The real moments on plutonium, and their order, may be quite different, or they may vanish.", "The magnetic order is undecided, since the lowest states are too close to rank with confidence.", "The gap depends on the order: in r²SCAN+U and on the same k-points, another state, with opposed spins and no net moment, has a gap that is 0.06 eV wider.", "The electrons with a U may settle in several states, and this is the lowest that a search found in this cell."]}, "run_times": {"this_property": ["r²SCAN+U single point with density of states (18 atoms, 4×4×4 k-mesh, 9×9×9 k-mesh for the density of states, spin-polarised): 4.5 min on 16 vCPUs (Intel Xeon)."]}}